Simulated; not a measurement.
{"formula": "Y2P", "space_group": "Pnma", "property": "plasma frequency and Fermi velocity", "method": {"name": "r²SCAN", "program": "The DFT code and BoltzTraP2 26.3.1", "known_error": "In our tests on 28 metals, its plasma frequencies missed the measured ones by 13% in the median and were mostly too high, most of all in the magnets Fe and FeSn, at 1.7 and 2.6 times the measured."}, "notes": ["BoltzTraP2 interpolated the bands from 132 irreducible k-points. The sums over the Fermi surface are at 300 K, without spin–orbit coupling. The plasma frequency is Drude's, unscreened. All electrons are taken to have one mean free path λ, which isn't calculated. Correlations that make electrons heavier are left out."], "caution": "The crystal's structure or ground state is in some doubt; see the notes after the results.", "structure": {"cell": {"a": 7.445, "b": 3.857, "c": 10.302}, "sites": [["Y", "4c", 0.028, 0.25, 0.1997], ["Y", "4c", 0.3213, 0.25, 0.9585], ["P", "4c", 0.1756, 0.25, 0.672]], "relaxed_in": "r²SCAN", "starting_structure": "a calculated one from the Alexandria database"}, "values": {"plasma_frequency_eV": 2.22, "rms_fermi_velocity_1e5_m_per_s": 2.93, "resistivity_times_mean_free_path_1e-16_ohm_m2": 30.0, "lowest_plasma_frequency_eV": 2.16, "highest_plasma_frequency_eV": 2.32, "resistivity_times_mean_free_path_along_best_axis_1e-16_ohm_m2": 26.3, "resistivity_times_mean_free_path_along_worst_axis_1e-16_ohm_m2": 32.8}, "ground_state": {"method": "r²SCAN", "program": "dft", "energy_above_hull_meV_per_atom": 94, "magnetic_order": "none"}, "notes_on_the_results": {"notes": ["The plasma frequency is 2.32 eV along a, 2.17 along c and 2.16 along b, with a root mean square of 2.22. On their own k-mesh, these sums have 0.54 states per eV and atom at the Fermi level.", "The resistivity times λ is 26.3 × 10⁻¹⁶ Ω m² along a, 31.7 along b and 32.8 along c, with a harmonic mean of 30.0.", "The remaining notes are on the crystal's structure and ground state.", "Another structure of this formula, one from Alexandria in space group R-3m, lies 30 meV per atom below the crystal."]}, "run_times": {"this_property": ["r²SCAN single point with band energies, 3 runs (12 atoms, 144 k-points): from 10 s (bands at 60 k-points) to 26 s (bands at 320 k-points) on 16 vCPUs (Intel Xeon), summing to 47 s.", "BoltzTraP2, band interpolation and Boltzmann transport, 2 runs (12 atoms): 3 s (9 bands, 60 irreducible k-points) and 3 s (7 bands, 132 irreducible k-points) on 4 vCPUs (AMD EPYC).", "Together these used 13 vCPU-minutes."]}}